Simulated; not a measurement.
{"formula": "Cu2MgSiSe3S", "space_group": "Cm", "property": "quasiparticle band gap", "method": {"name": "G₀W₀ from r²SCAN with the DFT code's correction for the incomplete basis, without phonons or spin–orbit coupling, but for the values that name the coupling", "program": "The DFT code, with the basis correction from", "known_error": "In our tests on 40 compounds of Cu, G₀W₀ from r²SCAN with the basis correction and the self-energy's diagonal alone missed 26 measured band gaps by 0.3 eV on average (by 14% in the median) and by 0.8 at worst, and was too wide in 6 and too narrow in 20. It lay from 0.19 eV below to 0.78 eV above the 14 measured optical gaps, which excitons can lower, and differed from them by 7% in the median. Spin–orbit coupling was included in those tests."}, "notes": ["For the gap with spin–orbit coupling, each band edge is moved as the coupling moves it in r²SCAN.", "Excitons absorb light below this gap: by some tens of meV in a covalent semiconductor, by up to several tenths of an eV in an oxide, and by 1 to 4 eV where molecular ions or separate groups, such as NO₂⁻ or VO₄³⁻, hold them."], "values": {"band_gap_eV": 2.37, "gap_type": "direct", "valence_top_at": "Γ", "conduction_bottom_at": "Γ", "least_direct_gap_eV": 2.37, "numerical_error_eV": 0.25, "quasiparticle_weight_at_valence_top": 0.72, "quasiparticle_weight_at_conduction_bottom": 0.79, "gap_between_the_same_states_in_r²SCAN_eV": 1.46, "gap_between_the_same_states_with_bare_exchange_eV": 10.4, "band_gap_with_spin_orbit_eV": 2.35, "least_direct_gap_with_spin_orbit_eV": 2.35}, "structure": {"cell": {"a": 7.922, "b": 7.937, "c": 6.629, "beta": 126.18}, "sites": [["Cu", "4b", 0, 0.2359, 0], ["Mg", "2a", 0.4812, 0, 0.4739], ["Si", "2a", 0.9988, 0, 0.4828], ["Se", "2a", 0.6395, 0, 0.2252], ["Se", "4b", 0.1235, 0.2298, 0.7423], ["S", "2a", 0.0955, 0, 0.2384]], "relaxed_in": "r²SCAN", "starting_structure": "a calculated one from the Open Quantum Materials Database"}, "ground_state": {"method": "r²SCAN", "program": "dft", "energy_above_hull_meV_per_atom": 20, "band_gap_eV": 1.46, "magnetic_order": "none"}, "notes_on_the_results": {"notes": ["On 60 k-points, with the screening and the empty bands cut off at 100 eV, G₀W₀'s gap is an unconverged 1.93 eV between the final edge states. Extrapolating the mesh, from 32 and 60 points, changes that by +0.01 eV. The DFT code's own correction for the incomplete basis, taken from two further runs on that finer mesh, one without it and one with it and with the program's own choice of bands and screening cutoff, changes it by +0.42 eV. The numerical error is about ±0.25 eV, mostly from the basis. The basis's share of that error isn't measured for this crystal, but is taken as 40% of the correction, and at least 0.25 eV.", "The compact d levels of Cu converge very slowly with the basis in GW, so where they form a band edge, the gap rests on the DFT code's correction for that basis, and may be off by a few tenths of an eV.", "As is usual, this G₀W₀ takes only the self-energy's diagonal, and linearises the quasiparticle equation. The weights Z are from the runs without the basis correction.", "The DFT code gives the quasiparticle levels and their correction for the basis, and our own scripts extrapolate them in k-points and interpolate them onto a denser mesh of k-points."]}, "run_times": {"this_property": ["G₀W₀@r²SCAN quasiparticle energies with their ground state (8 atoms, 32 k-points, 435 bands, 100 eV screening cutoff): 53 s on 4 vCPUs (AMD EPYC).", "G₀W₀@r²SCAN quasiparticle energies with their ground state (8 atoms, 60 k-points, 435 bands, 100 eV screening cutoff): 32 s on 16 vCPUs (AMD EPYC).", "r²SCAN single point with band energies (8 atoms, 60 k-points, bands at 28 k-points): 13 s on 4 vCPUs (AMD EPYC).", "G₀W₀@r²SCAN quasiparticle energies without the basis correction, with their ground state (8 atoms, 60 k-points, 435 bands, 100 eV screening cutoff): 6.1 min on 4 vCPUs (Intel Xeon).", "G₀W₀@r²SCAN quasiparticle energies with the basis correction, with their ground state (8 atoms, 60 k-points, 285 bands, 100 eV screening cutoff): 5.3 min on 4 vCPUs (Intel Xeon).", "r²SCAN+SOC single point with band energies (8 atoms, 60 k-points, with a search for the band edges over many further k-points): 9 s on 16 vCPUs (AMD EPYC).", "Together these used 61 vCPU-minutes."]}}